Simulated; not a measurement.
{"series": "Ni(dmap)2* → Ni(dmap)* + dmap* (dmap is 1-dimethylamino-2-propoxide, C5H12NO), on the clean faces of conductors", "what_changes": "the face", "about": "These values are gathered from the members' own records, and the series may have further members that aren't given here. A pair of members is compared in the methods that have both. The methods disagree on it if two put it in opposite orders, each by more than any stated margin, and it's otherwise too close to tell if one is within that margin. Signs are counted likewise. A percentage is null where the mean size is within the margin. Agreement between methods doesn't show that they're right.", "quantities": [{"quantity": "the reaction's energy, in eV", "methods_and_checks": ["Plane-wave PAW DFT. rev-vdW-DF2 made the structures and vibrations, from starts that learned potentials proposed, and r²SCAN+rVV10, optB88-vdW and RPBE are single points on those structures. optB88-vdW is close kin to rev-vdW-DF2, so their agreement shows little, and RPBE has no dispersion, so it binds large fragments too weakly. A star marks what is adsorbed. Each fragment is alone in its cell on a clean face, where a film that grows is crowded and rough. Energies are electronic, with no zero-point energy unless they say so. Against 9 binding energies of H, O and small molecules on Ru, Rh and Ir, derived from measurements, the mean absolute error was 0.33 eV (29% of the mean size) in rev-vdW-DF2, 0.49 (43%) in r²SCAN+rVV10, 0.33 (29%) in optB88-vdW and 0.29 (25%) in RPBE. In rev-vdW-DF2, all of them were too strong. RPBE's error is mostly that of NH₃ and two alkanes, which it binds too weakly or not at all. In rev-vdW-DF2, 7 differences between them of over 0.2 eV (0.61 on average) were 25% off, and 100% had the right sign. So rev-vdW-DF2 missed our pass mark (0.2 eV and 25%, with differences under 50% off and 85% right in sign). Trends between faces are barely tested. No measured case had a halogen, a precursor or a large ligand, or was on Mo or a compound. In all 26 whole reactions that were checked against tabulated enthalpies (of metal halides, carbonyls and RuO₄), all four methods put the way from the gaseous precursor to the film too far uphill, by a mean 1.6 to 1.9 eV a molecule (47% to 57% of the mean size). Their spread doesn't show this error, and how it's shared among the steps is unknown."], "members": [{"member": "Ni(111)", "rev-vdW-DF2": -0.45, "r²SCAN+rVV10": -0.58, "optB88-vdW": -0.4, "RPBE": -0.57}, {"member": "NiAl(100)", "rev-vdW-DF2": -0.78, "r²SCAN+rVV10": -0.75, "optB88-vdW": -0.75, "RPBE": -0.98}, {"member": "NiAl(110)", "note": "Ni(dmap)2* is taken as it lands from the gas, with no full bond from its Ni to the slab. A form with one may be much lower, and may be the one in which it lands on another face.", "rev-vdW-DF2": -1.38, "r²SCAN+rVV10": -0.97, "optB88-vdW": -1.29, "RPBE": -1.08}, {"member": "NiSi(010)", "rev-vdW-DF2": -2.15, "r²SCAN+rVV10": -2.44, "optB88-vdW": -2.0, "RPBE": -1.91}, {"member": "NiSi(111)", "rev-vdW-DF2": -1.16, "r²SCAN+rVV10": -1.25, "optB88-vdW": -1.07, "RPBE": -1.03}, {"member": "NiSi₂(111)", "note": "Ni(dmap)2* is taken as it lands from the gas, with no full bond from its Ni to the slab. A form with one may be much lower, and may be the one in which it lands on another face.", "rev-vdW-DF2": -3.48, "r²SCAN+rVV10": -3.6, "optB88-vdW": -3.34, "RPBE": -3.08}, {"member": "Ni₂Al₃(10-11)", "rev-vdW-DF2": -0.92, "r²SCAN+rVV10": -0.83, "optB88-vdW": -0.9, "RPBE": -1.13}, {"member": "δ-Ni₂Si(100)", "note": "Ni(dmap)2* is taken as it lands from the gas, with no full bond from its Ni to the slab. A form with one may be much lower, and may be the one in which it lands on another face.", "rev-vdW-DF2": -1.8, "r²SCAN+rVV10": -1.67, "optB88-vdW": -1.76, "RPBE": -1.87}], "agreement": {"margin": 0.05, "all methods but RPBE": {"on_each_member's_sign": {"agree": 8, "disagree": 0}, "on_each_pair's_order": {"agree": 27, "disagree": 1}}, "all methods": {"on_each_member's_sign": {"agree": 8, "disagree": 0}, "on_each_pair's_order": {"agree": 23, "disagree": 2, "too_close_to_tell": 3}}, "r²SCAN+rVV10 against rev-vdW-DF2": {"on_each_member's_sign": {"agree": 8, "disagree": 0}, "on_each_pair's_order": {"agree": 27, "disagree": 1}, "mean_difference": 0.00375, "mean_absolute_difference_as_percent_of_the_mean_size": 10.6, "mean_absolute_difference_in_changes_between_members_as_percent_of_their_mean_size": 22.5}, "optB88-vdW against rev-vdW-DF2": {"on_each_member's_sign": {"agree": 8, "disagree": 0}, "on_each_pair's_order": {"agree": 28, "disagree": 0}, "mean_difference": 0.0762, "mean_absolute_difference_as_percent_of_the_mean_size": 5.0, "mean_absolute_difference_in_changes_between_members_as_percent_of_their_mean_size": 5.3}, "RPBE against rev-vdW-DF2": {"on_each_member's_sign": {"agree": 8, "disagree": 0}, "on_each_pair's_order": {"agree": 23, "disagree": 1, "too_close_to_tell": 4}, "mean_difference": 0.0587, "mean_absolute_difference_as_percent_of_the_mean_size": 13.8, "mean_absolute_difference_in_changes_between_members_as_percent_of_their_mean_size": 26.0}}}, {"quantity": "the barrier, as the rise from the reactants to the highest of them, the top and the products, in eV", "methods_and_checks": ["Plane-wave PAW DFT. rev-vdW-DF2 made the structures and vibrations, from starts that learned potentials proposed, and r²SCAN+rVV10, optB88-vdW and RPBE are single points on those structures. optB88-vdW is close kin to rev-vdW-DF2, so their agreement shows little, and RPBE has no dispersion, so it binds large fragments too weakly. A star marks what is adsorbed. Each fragment is alone in its cell on a clean face, where a film that grows is crowded and rough. Energies are electronic, with no zero-point energy unless they say so. Against 15 barriers of small molecules on Ru, Rh, Ir and NiAl, derived from measurements (three are those of functionals that match molecular beams, one of them RPBE), the mean absolute error was 0.41 eV (46% of the mean size) in rev-vdW-DF2, 0.50 (55%) in r²SCAN+rVV10, 0.35 (39%) in optB88-vdW and 0.16 (18%) in RPBE. On average rev-vdW-DF2 put the 7 from the gas 0.56 eV (77%) too low, the 5 splittings on the surface 0.29 eV (31%) too low and the 3 recombinations 0.28 eV (22%) too high. In rev-vdW-DF2, 29 differences between them of over 0.2 eV (0.87 on average) were 58% off, and 86% had the right sign. So rev-vdW-DF2 missed our pass mark (0.2 eV and 25%, with differences under 50% off and 85% right in sign). RPBE met it. Trends between faces are barely tested. No measured case had a halogen, a precursor or a large ligand, or was on Mo or a silicide. In all 26 whole reactions that were checked against tabulated enthalpies (of metal halides, carbonyls and RuO₄), all four methods put the way from the gaseous precursor to the film too far uphill, by a mean 1.6 to 1.9 eV a molecule (47% to 57% of the mean size). Their spread doesn't show this error, and how it's shared among the steps is unknown."], "members": [{"member": "Ni(111)", "note": "The reactants are still whole on both sides of this saddle, so it only changes how they're bound.", "rev-vdW-DF2": 0.83, "r²SCAN+rVV10": 0.71, "optB88-vdW": 0.82, "RPBE": 0.77}, {"member": "NiAl(100)", "note": "The Ni–O distance is already 2.28 Å in the minimum before this saddle, as such a bond is stretched in the reactant too. ", "rev-vdW-DF2": 0.18, "r²SCAN+rVV10": 0.26, "optB88-vdW": 0.17, "RPBE": 0.11}, {"member": "NiAl(110)", "note": "The reactants are still whole on both sides of this saddle, so it only changes how they're bound. Ni(dmap)2* is taken as it lands from the gas, with no full bond from its Ni to the slab. A form with one may be much lower, and may be the one in which it lands on another face. ", "r²SCAN+rVV10": 1.1, "optB88-vdW": 0.79, "RPBE": 0.78}, {"member": "NiSi(010)", "rev-vdW-DF2": 0.04, "r²SCAN+rVV10": 0.0, "optB88-vdW": 0.05, "RPBE": 0.0}, {"member": "NiSi(111)", "rev-vdW-DF2": 0.27, "r²SCAN+rVV10": 0.39, "optB88-vdW": 0.23, "RPBE": 0.17}, {"member": "NiSi₂(111)", "note": "Ni(dmap)2* is taken as it lands from the gas, with no full bond from its Ni to the slab. A form with one may be much lower, and may be the one in which it lands on another face.", "rev-vdW-DF2": 0.68, "r²SCAN+rVV10": 0.48, "optB88-vdW": 0.61, "RPBE": 0.76}, {"member": "Ni₂Al₃(10-11)", "rev-vdW-DF2": 0.33, "r²SCAN+rVV10": 0.47, "optB88-vdW": 0.3, "RPBE": 0.45}, {"member": "δ-Ni₂Si(100)", "note": "Ni(dmap)2* is taken as it lands from the gas, with no full bond from its Ni to the slab. A form with one may be much lower, and may be the one in which it lands on another face.", "rev-vdW-DF2": 0.43, "r²SCAN+rVV10": 0.63, "optB88-vdW": 0.52, "RPBE": 0.52}]}]}